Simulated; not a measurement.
{"molecule": "In(NH2)", "what": "How amidoindium ionises, takes up an electron and breaks into ions, in the gas", "formula": "H2InN", "ligands": {"NH2": "amido"}, "about": "Each species is calculated as one molecule in vacuum, in its lowest form found. Molecules are chosen to fill series, and some have never been made.", "series": ["The ions of M(NH2), in the gas", "The ions of InX, in the gas", "The ions of InHₙ(NH2), in the gas", "The ions of InMeₙ(NH2), in the gas", "The ions of InFₙ(NH2), in the gas", "The ions of InClₙ(NH2), in the gas", "The ions of In(NH2)ₙ, in the gas", "Ions by the loss of NH2 from M(NH2), in the gas", "Ions by the loss of X from InX, in the gas", "Ions by the loss of NH2 from InHₙ(NH2), in the gas", "Ions by the loss of NH2 from InMeₙ(NH2), in the gas", "Ions by the loss of NH2 from InFₙ(NH2), in the gas", "Ions by the loss of NH2 from InClₙ(NH2), in the gas", "Ions by the loss of NH2 from In(NH2)ₙ, in the gas"], "method": {"program": "PySCF 2.15.1, with density fitting. Our own code converges most of its orbitals, by direct minimisation, moves the atoms, and does some of its sums in a faster order.", "structures": "Relaxed in ωB97X-D3(BJ) and def2-TZVP (def2-SVP on C and H past 12 atoms), with core potentials beyond Kr, and with diffuse s and p functions for an anion. Differences of its forces gave the harmonic vibrations. Hirshfeld's charges and spins rest on spherical, spin-restricted Hartree–Fock atoms in their ground configurations, with fractional fillings.", "search": "A neutral's shapes, conformers and spins were searched with the learned potential OrbMol-v2, and then with DFT. Each ion was relaxed in its likely spins, first in def2-SVP, from the neutral's structure, from forms that the potential proposed and, with up to 8 atoms, from stretched and bent ones. It's the lowest form that any start reached, even if its bonds changed. Other isomers weren't searched for, and may lie lower.", "energies": "Differences of single points on those structures, with all electrons and scalar relativity (X2C), in x2c-TZVPPall with diffuse s, p and d functions (on H, x2c-TZVPall with a diffuse s). Each electronic state is the lowest found in ωB97X-D3(BJ), and the other methods start from it. Open shells are unrestricted, and so is a singlet where that was found to lower it. The main method is ωB97M-V, whose VV10 term is added after convergence, and B2GP-PLYP is a double hybrid. Each species has the spin that is lowest in ωB97M-V, unless all three other functionals put another lower. PBE0, and r²SCAN more so, tend to spread a hole or an extra electron too widely, which makes such ions too stable. An anion counts only if it holds its electron, in ωB97M-V and at its own structure, since the energy of one that doesn't depends on the basis.", "CCSD(T)": "On BHandHLYP's determinant of the same state, in x2c-QZVPPall with diffuse s to f functions (on H, x2c-TZVPPall with diffuse s and p). The empty orbitals are cut to the natural ones with fillings over about 10⁻⁴, and MP2 adds the rest. The valence is correlated, with the outer core of groups 1 to 12 and the filled d shell of groups 13 and 14. It isn't extrapolated to a complete basis.", "shared_terms": "Every method's value includes the same spin–orbit shift, from two-component X2C with Boettger's screening, in a split-valence basis, with 30% exact and 70% non-collinear Slater exchange, whose spin part is scaled where a transition metal's spin would otherwise change. In tests that scaling itself lowered a state by up to 0.14 eV (2% of an ionisation energy), and which states had it isn't recorded. The shift can also miss much of a degenerate level's lowering, which matters most in small radicals of heavy metals. Adiabatic values and thresholds are for 0 K, with the same unscaled zero-point energies. Vertical ones have none. An affinity is positive where the anion lies below the neutral.", "neutrals_whose_search_was_refined_in_PBE0-D3(BJ)_in_dft": ["In(NH2)", "NH2"]}, "checks_against_measurements": ["On 58 measured vertical ionisation energies of main-group molecules (all closed-shell, and mostly halides, hydrides and organics), ωB97M-V is off by a mean of 0.14 eV (1.3%), which passes the limit of 3% that was set beforehand, as do its trends. It had no case like this one, so this counts as unchecked.", "On 34 measured adiabatic ionisation energies of main-group molecules (mostly small hydrides, halides and alkyls, and none of Ga, In, Sn or Zn), ωB97M-V is off by a mean of 0.16 eV (1.6%), which passes the limit of 3% that was set beforehand, as do its trends. It had no case like this one, so this counts as unchecked.", "On 16 measured thresholds of dissociative ionisation (of halomethanes, three hydrides and three carbonyls), ωB97M-V is off by a mean of 0.25 eV (2.1%), which passes the limit of 3% that was set beforehand, as do its trends. It had no case like this one, so this counts as unchecked.", "Vertical affinities and the other thresholds have no check of their own."], "check_of_the_search": "120 of these molecules, of up to 25 atoms, were drawn at random and calculated again from other starts, with twice the search. Of 63 main-group ones, 59 kept their ionisation energies and adiabatic affinity within 0.05 eV (about 0.5% of an ionisation energy), and in 1 a value changed by over 0.2 eV or only one search found the ion. Of 57 with a transition metal, 54 kept their ionisation energies and adiabatic affinity within 0.05 eV (about 0.5% of an ionisation energy), and in none a value changed by over 0.2 eV or only one search found the ion.", "check_in_a_second_code": "Psi4 1.11 repeated ωB97M-V's single points for 56 small molecules drawn at random, from its own first guess and with no search for the electronic state. Of 99 adiabatic ionisation energies and affinities, 88 agree within 0.02 eV (about 0.2% of an ionisation energy, or 1% of an affinity), and 9 differ by over 0.1 eV. In 8 of those Psi4's total energies are the higher, as they would be if it stopped in a higher state. The median difference is 0.3 meV. ", "doubts": ["One determinant may give only part of the spin–orbit lowering of the free In⁻, so thresholds that produce it may be too high."], "ionisation": {"vertical_ionisation_energy": {"eV": {"ωB97M-V": 8.65, "PBE0-D3(BJ)": 8.52, "r²SCAN-D4": 8.5, "B2GP-PLYP-D3(BJ)": 8.59, "CCSD(T)": 8.66}, "agreement": "They agree on its sign, and span 0.16 eV (2% of ωB97M-V's).", "of_which_eV": {"spin–orbit": 0.0}}, "adiabatic_ionisation_energy": {"eV": {"ωB97M-V": 7.9, "PBE0-D3(BJ)": 7.81, "r²SCAN-D4": 7.86, "B2GP-PLYP-D3(BJ)": 7.86, "CCSD(T)": 7.93}, "agreement": "They agree on its sign, and span 0.12 eV (2% of ωB97M-V's).", "of_which_eV": {"zero-point": -0.03, "spin–orbit": 0.01}}, "the_ion's_relaxation_from_the_neutral's_structure_in_ωB97M-V_eV": -0.73, "the_orbital_that_is_emptied_in_ωB97M-V": {"percent_on": {"N 2p": 91, "In 5p": 7}, "rms_radius_Å": 1.2, "without_that_electron_it_is_a": "doublet"}}, "attachment": {"notes": ["At the neutral's structure, In(NH2)⁻ isn't bound in these calculations, so no vertical affinity is given.", "The lowest form found of In(NH2)⁻ doesn't hold its electron in ωB97M-V."]}, "breaking": {"a_threshold_is": "The least energy that an electron has to bring, for two parts at rest in their lowest forms. An ion can appear later than that, since no barrier or rate of breaking is calculated, and attachment happens only at the molecule's resonances, which aren't calculated either. A negative threshold means that the step gives out energy. To break a bond into neutrals or an ion pair, an electron usually has to excite the molecule first, which can take several eV more than the energy given. Only the breaks that are listed were calculated, and another, such as one within a ligand or the loss of H2 or HX, may need less.", "breaks": [{"parts": [{"species": "In", "name": "indium atom", "spins": {"In": "doublet", "In⁺": "singlet", "In⁻": "triplet"}, "in_ωB97M-V_eV": {"adiabatic ionisation energy": 5.76, "adiabatic electron affinity": 0.24}}, {"species": "NH2", "name": "amino radical", "spins": {"NH2": "doublet", "NH2⁺": "triplet", "NH2⁻": "singlet"}, "in_ωB97M-V_eV": {"adiabatic ionisation energy": 11.11, "adiabatic electron affinity": 0.67}}], "thresholds": [{"bond dissociation energy at 0 K": "In(NH2) → In + NH2", "eV": {"ωB97M-V": 3.04, "PBE0-D3(BJ)": 2.95, "r²SCAN-D4": 2.93, "B2GP-PLYP-D3(BJ)": 3.06, "CCSD(T)": 3.06}, "agreement": "They agree on its sign, and span 0.13 eV (4% of ωB97M-V's).", "of_which_eV": {"zero-point": -0.1, "spin–orbit": -0.19}}, {"dissociative ionisation": "e⁻ + In(NH2) → In⁺ + NH2 + 2 e⁻", "eV": {"ωB97M-V": 8.81, "PBE0-D3(BJ)": 8.77, "r²SCAN-D4": 8.84, "B2GP-PLYP-D3(BJ)": 8.79, "CCSD(T)": 8.81}, "agreement": "They agree on its sign, and span 0.07 eV (1% of ωB97M-V's).", "of_which_eV": {"zero-point": -0.1, "spin–orbit": 0.02}, "dissociation_energy_of_In(NH2)⁺_into_these_in_ωB97M-V_eV": 0.9}, {"dissociative ionisation": "e⁻ + In(NH2) → In + NH2⁺ + 2 e⁻", "eV": {"ωB97M-V": 14.15, "PBE0-D3(BJ)": 14.04, "r²SCAN-D4": 14.02, "B2GP-PLYP-D3(BJ)": 14.14, "CCSD(T)": 14.18}, "agreement": "They agree on its sign, and span 0.16 eV (1% of ωB97M-V's).", "of_which_eV": {"zero-point": -0.16, "spin–orbit": -0.19}, "dissociation_energy_of_In(NH2)⁺_into_these_in_ωB97M-V_eV": 6.24}, {"dissociative attachment": "e⁻ + In(NH2) → In⁻ + NH2", "eV": {"ωB97M-V": 2.8, "PBE0-D3(BJ)": 2.57, "r²SCAN-D4": 2.48, "B2GP-PLYP-D3(BJ)": 2.83, "CCSD(T)": 2.75}, "agreement": "They agree on its sign, and span 0.35 eV (13% of ωB97M-V's).", "of_which_eV": {"zero-point": -0.1, "spin–orbit": -0.08}}, {"dissociative attachment": "e⁻ + In(NH2) → In + NH2⁻", "eV": {"ωB97M-V": 2.37, "PBE0-D3(BJ)": 2.41, "r²SCAN-D4": 2.4, "B2GP-PLYP-D3(BJ)": 2.41, "CCSD(T)": 2.33}, "agreement": "They agree on its sign, and span 0.08 eV (3% of ωB97M-V's).", "of_which_eV": {"zero-point": -0.11, "spin–orbit": -0.19}}, {"ion pair": "e⁻ + In(NH2) → In⁺ + NH2⁻ + e⁻", "eV": {"ωB97M-V": 8.13, "PBE0-D3(BJ)": 8.23, "r²SCAN-D4": 8.31, "B2GP-PLYP-D3(BJ)": 8.14, "CCSD(T)": 8.09}, "agreement": "They agree on its sign, and span 0.22 eV (3% of ωB97M-V's).", "of_which_eV": {"zero-point": -0.11, "spin–orbit": 0.02}}]}], "notes": ["In ωB97M-V the lowest dissociative ionisation here is e⁻ + In(NH2) → In⁺ + NH2 + 2 e⁻, at 8.81 eV. It's the lowest in the other methods too.", "In ωB97M-V the lowest dissociative attachment here is e⁻ + In(NH2) → In + NH2⁻, at 2.37 eV. It's the lowest in the other methods too."]}, "structures": [{"species": "In(NH2)", "spin": "singlet", "in_ωB97X-D3(BJ)": {"parts": [{"part": "In", "count": 1, "Hirshfeld_charge_e": 0.3}, {"part": "NH2", "count": 1, "distances_Å": {"In–N": 2.069}, "Hirshfeld_charge_e": -0.3}], "zero_point_energy_eV": 0.623, "harmonic_wavenumbers_cm⁻¹": "272 467 545 1550 3559 3657", "atoms_Å": "In 0.000 0.000 0.000; N -0.558 0.980 -1.734; H -0.259 0.737 -2.669; H -1.175 1.778 -1.787"}}, {"species": "In(NH2)⁺", "spin": "doublet", "⟨S²⟩_in_ωB97M-V": 0.75, "starts_relaxed": {"by the learned potential": 10, "by DFT": 3}, "in_ωB97X-D3(BJ)": {"parts": [{"part": "In", "count": 1, "Hirshfeld_charge_e": 0.77, "Hirshfeld_spin": 0.02}, {"part": "NH2", "count": 1, "distances_Å": {"In–N": 2.577}, "Hirshfeld_charge_e": 0.23, "Hirshfeld_spin": 0.98}], "zero_point_energy_eV": 0.591, "harmonic_wavenumbers_cm⁻¹": "212 391 440 1543 3427 3517", "atoms_Å": "In 0.000 0.000 0.000; N -2.453 -0.757 0.216; H -2.835 -1.680 -0.019; H -3.243 -0.197 0.553"}}], "run_times": ["ωB97X-D3(BJ) relaxations of a neutral species, with its vibrations, and its single points in four functionals and with spin–orbit coupling, and its ions at that structure, its Hartree–Fock orbitals and its dipole in small fields, in PySCF, 3 runs (1 to 4 atoms): 36 to 107 s each on 4 vCPUs (AMD EPYC).", "CCSD(T) in a quadruple-zeta basis, in PySCF, 8 runs (1 to 4 atoms): 9 to 61 s each on 4 vCPUs (AMD EPYC).", "search over the ions' shapes, conformers and spins, with the learned potential OrbMol-v2, 2 runs (3 to 4 atoms): 15 to 16 s each on 4 vCPUs (AMD EPYC).", "ωB97X-D3(BJ) relaxations of a cation, with its vibrations, and its single points in four functionals and with spin–orbit coupling, in PySCF, 3 runs (1 to 4 atoms): 16 to 68 s each on 4 vCPUs (AMD EPYC).", "ωB97X-D3(BJ) relaxations of an anion, in PySCF (4 atoms): 84 s on 4 vCPUs (AMD EPYC).", "ωB97X-D3(BJ) relaxations of an anion, with its vibrations, and its single points in four functionals and with spin–orbit coupling, in PySCF, 2 runs (1 to 3 atoms): 26 to 35 s each on 4 vCPUs (AMD EPYC)."]}